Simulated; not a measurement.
{"title": "On bare amorphous Al₂O₃, one Al atom takes 3 HCOO", "sort": "removal by an acid", "process": "A model of a step in thermal atomic layer etching. Materials and reagents are varied systematically, so this pair needn't be a known or workable etch.", "surface": "bare amorphous Al₂O₃. The reacting atom is one of the top Al atoms, chosen for its low coordination. It starts with 3 O as neighbours.", "notation": "Each energy is that of its equation's right side less the left, so it's negative where energy is released. What isn't in square brackets is a gas.", "series": [{"series": "On oxides, a metal atom takes 3 HCOO", "what_changes": "the surface", "here": "bare amorphous Al₂O₃"}, {"series": "On bare amorphous Al₂O₃, one Al atom takes 3 of an anionic ligand", "what_changes": "the ligand", "here": "HCOO"}, {"series": "On bare amorphous Al₂O₃, one Al atom takes one HCOO after another", "what_changes": "their number", "here": 3}, {"series": "On oxides, a metal atom takes as many HCOO as its valence", "what_changes": "the surface", "here": "bare amorphous Al₂O₃"}], "method": {"slab": "The slab was cut from a glass that the learned potential PET-MAD-S 1.6 quenched from the melt, and that r²SCAN+rVV10 relaxed to zero stress. Its lower part is held, and carries three split water molecules. That potential placed the water, and annealed the slab, and r²SCAN+rVV10 then chose among several forms. For this record DFT relaxed all but the 52 held atoms of the slab's 99 (Al₃₆H₆O₅₇), in a periodic cell of 10.36 by 10.70 Å at 90° (1.11 nm²) that is 30 Å high.", "dft": "Plane-wave PAW DFT in our DFT code, with a cutoff of 570 eV (around which the plane waves fade out), the Γ point alone, Gaussian smearing of 0.02 eV and a dipole correction. Each gas is one molecule in a box, at the same cutoff. Structures were converged on r²SCAN+rVV10's own forces, to 0.03 eV/Å unless a doubt says otherwise, by our optimiser, in which a learned potential only chooses the next point. Each energy is then a single point with a search for lower electronic states, magnetic ones included. The values in HSE06-D3(BJ), rev-vdW-DF2, RPBE and ωB97M-V are such single points on r²SCAN+rVV10's structures, and not those methods' own minima or saddles. RPBE has no dispersion term, so can put a state that dispersion binds, as it does a large adsorbed molecule, far too high.", "search": "Each changed surface was searched with the potential PET-MAD-S 1.6, learned from r²SCAN without spin, with D3(BJ) added, in 528 to 864 relaxations from random starts, short hot dynamics, ligands placed anew, hops of anions and hops of protons. Only forms in which every ligand is whole and bonded to the reacting atom, and no other metal atom has moved by over 1.6 Å, were counted. Those counts include a deeper search, from new starts and with more moves of anions, for the surface with 2 HCOO on its Al atom and 2 H on its O atoms, the surface with 3 HCOO on its Al atom and 3 H on its O atoms and the surface without its Al atom and with 3 H in its place. For the surface with 2 HCOO on its Al atom and 2 H on its O atoms, DFT also relaxed a form that was found from another start. For the surface with 3 HCOO on its Al atom and 3 H on its O atoms, DFT also relaxed a form that was found from another start. The vacancy was also searched without the limit on moves, which gained 0.1 eV at most. Molecules' shapes and spins were searched with the learned potential OrbMol-v2. DFT relaxed the lowest one or few of each, and its own lowest is given. A lower form may exist."}, "known_errors": ["This sort missed our check against whether acetylacetone etches oxide powders continuously, a little or not at all, which tests only an order. Over 9 cases, the energy of an atom's whole removal from one flat face in r²SCAN+rVV10 put 7 of 20 like pairs (35%) in the measured order, where the mark was 75% and chance gives 50%. So these energies alone don't tell which oxides an acid etches. No other acid was tested. Split afterwards, 4 of 6 pairs of one valence were right, but only 3 of the other 14. The likely reason is that these energies lack the entropy of the gas that is used up, and so favour a metal that takes more ligands.", "A search with twice the effort and another seed led DFT to a form of one of the changed surfaces over 0.1 eV lower in 11 of 46 repeated cases (by up to 1.33 eV). Those repeats were made without any deeper search. On halides, slabs with 1.5 to 2.1 times the atoms changed 12 cases' energies by 0.076 eV on average (2.1% of their mean size), and by at most 0.22. VASP, on the same structures and where it found the same total moments, changed 26 cases' energies by 0.035 eV on average (1.3% of their mean size), and by at most 0.18. A finer k-mesh changed 24 cases' energies by 0.007 eV on average (0.2% of their mean size), and by at most 0.08.", "With two or more ligands on the atom, one search alone can miss a far lower form. ", "Molecules and crystals passed our check of the changes between like cases, against measured or tabulated enthalpies, which include the vibrations that these energies lack. r²SCAN+rVV10's mean errors, with their shares of the enthalpies' mean size, were 0.17 eV (5%) for 19 sublimations of halides, 0.10 eV (9%) for 13 gaseous dimers and adducts, 0.31 eV (33%) for 9 gas reactions that each exchange two to four F for Cl (half of it from InF₃ alone) and 0.33 eV (35%) for 4 reactions that form gaseous acetylacetonates. In the first two groups its values mostly lie above the enthalpies. On r²SCAN+rVV10's structures the four shares were 4, 8, 50 and 52% in HSE06-D3(BJ); 11, 10, 39 and 46% in rev-vdW-DF2; 43, 42, 41 and 53% in RPBE; 4, 5, 35 and 24% in ωB97M-V.", "Energies are electronic ones, extrapolated to no smearing, with no zero-point, thermal or entropy terms and no spin–orbit coupling. They hold for this slab and coverage, and the slab's size wasn't varied for this case.", "These are differences between minima. No barrier was calculated, nor any decomposition of the ligands, and each gas is the one written molecule, though some would condense or form larger ones."], "doubts": ["This is one patch of 1.1 nm² of one glass, whose sites differ from each other and from other patches'."], "values": [{"quantity": "energy to take up the last ligand from its acid", "definition": "[the surface with 2 HCOO on its Al atom and 2 H on its O atoms] + HCOOH → [the surface with 3 HCOO on its Al atom and 3 H on its O atoms]", "eV": {"r²SCAN+rVV10": -1.63, "HSE06-D3(BJ)": -1.5, "rev-vdW-DF2": -1.28, "RPBE": -0.47, "ωB97M-V": -1.57}, "agreement": "The 4 methods with dispersion agree on the sign, and span 0.35 eV, or 21% of r²SCAN+rVV10's value. RPBE, without dispersion, has the same sign as r²SCAN+rVV10."}, {"quantity": "energy for the atom to leave with its ligands", "definition": "[the surface with 3 HCOO on its Al atom and 3 H on its O atoms] → [the surface without its Al atom and with 3 H in its place] + Al(HCOO)₃", "eV": {"r²SCAN+rVV10": 4.59, "HSE06-D3(BJ)": 4.5, "rev-vdW-DF2": 4.13, "RPBE": 2.59, "ωB97M-V": 4.66}, "agreement": "The 4 methods with dispersion agree on the sign, and span 0.53 eV, or 12% of r²SCAN+rVV10's value. RPBE, without dispersion, has the same sign as r²SCAN+rVV10."}, {"quantity": "energy of the whole removal from this site", "definition": "[the starting surface] + 3 HCOOH → [the surface without its Al atom and with 3 H in its place] + Al(HCOO)₃", "eV": {"r²SCAN+rVV10": -2.95, "HSE06-D3(BJ)": -2.61, "rev-vdW-DF2": -2.59, "RPBE": -2.04, "ωB97M-V": -2.77}, "agreement": "The 4 methods with dispersion agree on the sign, and span 0.36 eV, or 12% of r²SCAN+rVV10's value. RPBE, without dispersion, has the same sign as r²SCAN+rVV10."}], "notes": ["With 2 HCOO, 1 proton lies under the surface, and no way there was calculated. So that state's energy isn't that of binding on top.", "With 2 HCOO, 1 of the surface's own O has changed site. That state's energy includes this, on which the methods can differ much.", "With 3 HCOO, 1 proton lies under the surface, and no way there was calculated. So that state's energy isn't that of binding on top.", "With 3 HCOO, 1 of the surface's own O has changed site. That state's energy includes this, on which the methods can differ much.", "Around the vacancy, 1 of the surface's own O has changed site. That state's energy includes this, on which the methods can differ much."], "states": {"about": "All of these are r²SCAN+rVV10's, unless a key names another method. An atom's number is its place in the cell, and a bonded neighbour is any atom within about 1.3 times the sum of the covalent radii. A slab's gap and edges are those of the whole thin slab at its k-points, surface states and underside included, so they aren't the material's own. Where a molecule has no bound empty level, its LUMO is a state of its box. The dipole is the whole cell's, and is positive where its positive end is on top. Numbers differ from state to state. Positions are those of the reacting atom, its ligands and their bonded neighbours, or of the atoms around a vacancy, with the vacuum along +z.", "each": [{"state": "the starting surface", "formula": "Al₃₆H₆O₅₇", "bonded_neighbours_Å": {"Al88": "O71 1.67, O82 1.67, O61 1.76"}, "bonds_that_tie_it_to_the_surface_Å": {"Al88": [1.67, 1.67, 1.76]}, "bader_charges_e": {"Al88": 2.54}, "gap_eV": {"r²SCAN+rVV10": 4.33, "HSE06-D3(BJ)": 5.39}, "band_edges_from_the_vacuum_eV": {"r²SCAN+rVV10": {"highest_filled": -7.2, "lowest_empty": -2.87}, "HSE06-D3(BJ)": {"highest_filled": -8.03, "lowest_empty": -2.64}}, "dipole_e_Å": -0.65, "positions_Å": "O61 0.70 5.59 14.79; O71 -1.60 6.80 16.09; O82 1.18 8.15 15.52; Al88 -0.02 6.99 15.59"}, {"state": "the surface with 2 HCOO on its Al atom and 2 H on its O atoms", "formula": "Al₃₆C₂H₁₀O₆₁", "other_starts_relaxed_by_dft_lie_higher_by_eV": [0.34, 1.48, 1.53, 1.59, 1.61], "bonded_neighbours_Å": {"Al88": "O82 1.77, O61 1.82, O108 1.83, O90 1.89, O102 1.90", "H100": "O61 0.96", "H101": "O69 0.96"}, "bonds_that_tie_it_to_the_surface_Å": {"Al88": [1.77, 1.82, 1.89]}, "ligands'_bonds_to_metal_atoms_Å": ["HCOO: O102–Al88 1.90, O104–Al73 1.82", "HCOO: O106–Al75 1.86, O108–Al88 1.83"], "rise_from_its_starting_place_Å": 0.74, "bader_charges_e": {"Al88": 2.6, "O102": -1.35, "O104": -1.38, "O106": -1.35, "O108": -1.37, "sum over the ligands": -1.77}, "gap_eV": {"r²SCAN+rVV10": 4.0, "HSE06-D3(BJ)": 5.31}, "dipole_e_Å": 0.29}, {"state": "the surface with 3 HCOO on its Al atom and 3 H on its O atoms", "formula": "Al₃₆C₃H₁₂O₆₃", "other_starts_relaxed_by_dft_lie_higher_by_eV": [0.4, 0.49, 1.11, 1.12, 1.35, 1.39], "bonded_neighbours_Å": {"Al88": "O61 1.87, O82 1.87, O109 1.89, O113 1.91, O103 1.91, O90 1.93", "H100": "O61 0.96", "H101": "O69 0.96", "H102": "O71 0.96"}, "bonds_that_tie_it_to_the_surface_Å": {"Al88": [1.87, 1.87, 1.93]}, "ligands'_bonds_to_metal_atoms_Å": ["HCOO: O103–Al88 1.91, O105–Al73 1.80", "HCOO: O107–Al75 1.86, O109–Al88 1.89", "HCOO: O111–Al89 1.96, O113–Al88 1.91"], "rise_from_its_starting_place_Å": 0.9, "bader_charges_e": {"Al88": 2.61, "O103": -1.32, "O105": -1.39, "O107": -1.37, "O109": -1.34, "O111": -1.33, "O113": -1.34, "sum over the ligands": -2.65}, "gap_eV": {"r²SCAN+rVV10": 4.44, "HSE06-D3(BJ)": 5.52}, "band_edges_from_the_vacuum_eV": {"r²SCAN+rVV10": {"highest_filled": -6.39, "lowest_empty": -1.95}, "HSE06-D3(BJ)": {"highest_filled": -7.21, "lowest_empty": -1.69}}, "dipole_e_Å": -0.12, "positions_Å": "O61 -1.31 6.88 15.92; O69 4.41 3.25 12.49; O71 -2.97 2.23 16.06; Al73 2.99 8.31 14.68; Al75 -1.22 2.54 15.44; O82 0.78 5.52 14.87; Al88 -0.16 5.53 16.49; Al89 -2.65 5.73 15.25; O90 -1.39 4.37 15.56; H100 -0.91 7.44 15.25; H101 4.65 2.61 11.82; H102 -3.18 2.41 16.98; O103 0.97 6.78 17.40; C104 1.55 7.77 16.93; O105 1.51 8.11 15.70; H106 2.13 8.39 17.62; O107 -0.29 2.27 17.03; C108 0.65 2.97 17.50; O109 0.91 4.16 17.24; H110 1.31 2.46 18.22; O111 -3.23 5.67 17.12; C112 -2.46 5.54 18.10; O113 -1.21 5.41 18.08; H114 -2.93 5.53 19.10"}, {"state": "HCOOH", "formula": "CH₂O₂", "bonded_neighbours_Å": {"H1": "O2 0.97"}, "bader_charges_e": {"H1": 0.59, "O4": -1.21}}, {"state": "the surface without its Al atom and with 3 H in its place", "formula": "Al₃₅H₉O₅₇", "other_starts_relaxed_by_dft_lie_higher_by_eV": [0.63, 0.64, 0.72, 0.78, 0.79], "bonded_neighbours_Å": {"H99": "O71 0.96", "H100": "O82 1.01", "H101": "O61 0.96", "O61": "H101 0.96, Al73 1.76", "O82": "H100 1.01, Al80 1.75, Al54 1.78", "Al54": "O79 1.78, O82 1.78, O56 1.88, O42 1.93, O89 1.96", "Al80": "O69 1.67, O82 1.75, O46 1.79, O76 1.82", "Al73": "O85 1.70, O61 1.76, O57 1.81, O76 1.83", "Al88": "O89 1.73, O56 1.75, O81 1.78, O78 1.82", "Al75": "O89 1.80, O71 1.81, O77 1.82, O79 1.85, O67 1.91", "Al63": "O48 1.81, O79 1.82, O66 1.86, O52 1.86, O77 1.94"}, "gap_eV": {"r²SCAN+rVV10": 4.41, "HSE06-D3(BJ)": 5.43}, "dipole_e_Å": -0.17, "positions_Å": "Al54 9.90 4.70 13.91; O61 11.55 8.04 15.50; Al63 10.73 1.31 13.69; O71 7.02 2.21 15.61; Al73 13.11 8.31 14.74; Al75 8.63 2.67 14.93; Al80 12.75 5.33 14.39; O82 11.09 5.69 14.79; Al88 7.49 5.47 14.79; H99 6.67 2.26 16.50; H100 10.97 6.64 15.09; H101 11.05 8.84 15.70"}, {"state": "Al(HCOO)₃", "formula": "AlC₃H₃O₆", "bonded_neighbours_Å": {"Al1": "O4 1.92, O8 1.92, O2 1.92, O12 1.92, O10 1.92, O6 1.92, C3 2.24, C7 2.24, C11 2.24"}, "bader_charges_e": {"Al1": 2.58, "O2": -1.32, "O4": -1.32, "O6": -1.32, "O8": -1.32, "O10": -1.32, "O12": -1.32}, "homo_lumo_gap_eV": {"r²SCAN+rVV10": 6.52, "HSE06-D3(BJ)": 7.87}, "positions_Å": "Al1 7.97 8.92 8.78; O2 8.67 9.26 10.54; C3 9.78 9.48 9.98; O4 9.84 9.38 8.72; H5 10.66 9.76 10.57; O6 6.33 8.06 9.29; C7 6.94 6.96 9.16; O8 8.16 7.00 8.81; H9 6.44 6.01 9.34; O10 7.57 9.13 6.91; C11 7.20 10.31 7.20; O12 7.28 10.67 8.41; H13 6.82 10.99 6.43"}]}, "run_times": ["r²SCAN+rVV10 relaxation in our DFT code, with the learned potential PET-MAD choosing the steps, 26 runs (99 to 114 atoms): 27 to 494 s each on 16 vCPUs (AMD EPYC, AMD EPYC 9755, Intel Xeon, Intel Xeon 6975P-C).", "r²SCAN+rVV10 single point in our DFT code, with a search for lower electronic states, 26 runs (99 to 114 atoms): 37 to 523 s each on 16 vCPUs (AMD EPYC, AMD EPYC 9755, Intel Xeon).", "search for low forms with the learned potential PET-MAD and D3(BJ), 9 runs (101 to 114 atoms): 723 to 5,812 s each on 16 vCPUs (AMD EPYC, Intel Xeon).", "search for low forms with the learned potential PET-MAD and D3(BJ), 2 runs (99 atoms): 2,168 to 2,262 s each on 32 vCPUs (AMD EPYC).", "rev-vdW-DF2 single point in our DFT code, with a search for lower electronic states, 5 runs (99 to 114 atoms): 28 to 135 s each on 16 vCPUs (AMD EPYC, AMD EPYC 9755, Intel Xeon).", "RPBE single point in our DFT code, with a search for lower electronic states, 5 runs (99 to 114 atoms): 36 to 96 s each on 16 vCPUs (AMD EPYC, AMD EPYC 9755, Intel Xeon).", "HSE06-D3(BJ) single point in our DFT code, with a search for lower electronic states (99 atoms): 18 s on one H200.", "ωB97M-V single point in our DFT code, with a search for lower electronic states (99 atoms): 24 s on one H200.", "HSE06-D3(BJ) single point in our DFT code, with a search for lower electronic states, 2 runs (109 to 114 atoms): 14 to 15 s each on one H100.", "ωB97M-V single point in our DFT code, with a search for lower electronic states, 2 runs (109 to 114 atoms): 24 s each on one H100.", "search for a molecule's low forms with the learned potential OrbMol-v2, 2 runs (5 to 13 atoms): 11 to 40 s each on 8 vCPUs (AMD EPYC).", "r²SCAN+rVV10 relaxation of a molecule in our DFT code, with the learned potential OrbMol-v2 choosing the steps, 2 runs (5 to 13 atoms): 16 to 40 s each on 16 vCPUs (AMD EPYC).", "r²SCAN+rVV10 single point of a molecule in our DFT code, with a search for lower electronic states, 2 runs (5 to 13 atoms): 40 to 101 s each on 8 vCPUs (AMD EPYC).", "rev-vdW-DF2 single point of a molecule in our DFT code, with a search for lower electronic states, 2 runs (5 to 13 atoms): 21 to 66 s each on 8 vCPUs (AMD EPYC).", "RPBE single point of a molecule in our DFT code, with a search for lower electronic states, 2 runs (5 to 13 atoms): 13 to 40 s each on 8 vCPUs (AMD EPYC).", "HSE06-D3(BJ) single point of a molecule in our DFT code, with a search for lower electronic states (5 atoms): 28 s on 8 vCPUs (AMD EPYC).", "ωB97M-V single point of a molecule in our DFT code, with a search for lower electronic states (5 atoms): 72 s on 8 vCPUs (AMD EPYC).", "HSE06-D3(BJ) single point in our DFT code, with a search for lower electronic states, 2 runs (101 atoms): 112 to 121 s each on 16 vCPUs (AMD EPYC).", "ωB97M-V single point in our DFT code, with a search for lower electronic states, 2 runs (101 atoms): 477 to 789 s each on 16 vCPUs (AMD EPYC, Intel Xeon).", "HSE06-D3(BJ) single point of a molecule in our DFT code, with a search for lower electronic states (13 atoms): 14 s on one H200.", "ωB97M-V single point of a molecule in our DFT code, with a search for lower electronic states (13 atoms): 21 s on one H200."]}